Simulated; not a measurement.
{"formula": "NbMnPd6", "space_group": "P4/mmm", "property": "orbital make-up of the electronic states", "method": {"name": "r²SCAN, with Löwdin's projections of the states", "program": "our DFT code", "known_error": "In our tests on 61 crystals, our DFT code and VASP agreed within 0.05 eV on a centre and 1 point on a share nine times in ten, but another choice of orbitals often changes a share by 10 to 60% of itself, and typically moves a centre by 0.1 eV, or by 0.3 for an early metal's d and 0.7 for a metal's p."}, "notes": ["Our DFT code projects the states on free atoms' orbitals, made orthogonal by Löwdin's method, and our own script averages over energy, so counts and shares are approximate.", "A shell's centre is the mean energy of the middle 80% of its filled states, over all its element's atoms, and its marks are the means around their 10% and 90% points. Its count includes its share of the bonds, so a formally empty shell has one too.", "Energies are from the Fermi level, and states are counted down to −12 eV, or −17 for Nb 4d. A shell may have gaps between its marks, so its centre is a mean and needn't be a level. Weight in a distant band can pull a mark far out, and the centre too.", "Densities of states are of both spins, and are converged to about 5%, except beside narrow peaks and in dips. Those at the Fermi level are averaged over about 0.1 eV, so beside a steep edge they take in its tail.", "The rest of the states lies in shells that aren't named, such as most elements' outer s, or in no orbital, as between the atoms. Most metals' empty p shells aren't projected on, so their neighbours' counts and shares take in part of that weight.", "The remaining notes are on the crystal's structure and ground state.", "r²SCAN can give a metal moments that are too large, or that the real one lacks, and can choose the wrong order."], "caution": "The crystal's structure or ground state is in some doubt; see the notes after the results.", "structure": {"cell": {"a": 3.927, "c": 7.829}, "sites": [["Nb", "1a", 0, 0, 0], ["Mn", "1b", 0, 0, 0.5], ["Pd", "1c", 0.5, 0.5, 0], ["Pd", "1d", 0.5, 0.5, 0.5], ["Pd", "4i", 0, 0.5, 0.2455]], "relaxed_in": "r²SCAN", "starting_structure": "a calculated one from the Alexandria database"}, "values": {"filled_shells": {"Nb 4d": {"electrons_per_atom": 3.9, "centre_eV": -3.24, "lower_mark_eV": -5.4, "upper_mark_eV": -0.6}, "Mn 3d": {"electrons_per_atom": 5.4, "centre_eV": -3.02, "lower_mark_eV": -4.7, "upper_mark_eV": -1.3}, "Pd 4d": {"electrons_per_atom": 9.3, "centre_eV": -3.0, "lower_mark_eV": -5.0, "upper_mark_eV": -1.0}}, "states_at_the_fermi_level_per_eV_per_atom": 0.25, "mean_states_per_eV_per_atom_in_ranges_from_the_fermi_level": {"−1.5 to 0 eV": 1.04, "−0.3 to 0 eV": 0.57, "0 to 0.3 eV": 0.17, "0 to 1.5 eV": 0.58}, "shares_at_the_fermi_level_percent": {"Pd 4d": 50, "Nb 4d": 19, "Mn 3d": 6, "the rest": 25}, "states_at_the_fermi_level_per_eV_per_atom_of_its_element": {"Nb 4d": 0.38, "Mn 3d": 0.12, "Pd 4d": 0.17}}, "ground_state": {"method": "r²SCAN", "program": "our DFT code", "energy_above_hull_meV_per_atom": 0, "magnetic_order": "ferromagnetic", "kind_of_order_is_decided_in_this_method": false}, "notes_on_the_results": {"notes": ["Within 1.5 eV of the Fermi level the density of states, per eV and atom and averaged over about 0.1 eV, is highest (1.56) at the lower end of that range. Within 1.5 eV of the Fermi level it is lowest (0.14) at +0.40 eV.", "The remaining notes are on the crystal's structure and ground state.", "The magnetic order is undecided, since the lowest states are too close to rank with confidence."]}, "run_times": {"this_property": ["Our DFT code, r²SCAN single point with density of states (8 atoms, 405 k-points, 2,601-point k-mesh for the density of states, spin-polarised): 33 s on 16 vCPUs (AMD EPYC)."]}}